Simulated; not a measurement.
{"formula": "RbTlO2", "space_group": "R-3m", "property": "dielectric response", "method": {"name": "r²SCAN perturbation theory, at 0 K", "program": "dft", "known_error": "In our tests against measurements, in r²SCAN, electronic permittivities of main-group and closed-shell compounds were typically 4% too high (65 crystals), and static ones under 20 were 4% off (85, mostly measured at room temperature)."}, "notes": ["In our tests on crystals that have gaps under 1.5 eV and no Pb or Bi, the electronic permittivity was up to 40% off.", "The indices and the reflectance, at normal incidence, hold well below the gap and above the vibrations, and the polarisability is by Clausius and Mossotti's relation. A single permittivity is a mean over directions, and the single index and the reflectance follow from the mean electronic permittivity. The principal indices are listed lowest first, and the birefringence is their spread.", "Tensors have x along a and y in the plane of a and b, and a Born tensor is that of the atom at its site's listed position, with a row for each direction of the field.", "The listed frequencies are harmonic, at Γ and transverse, with each degenerate set given once. Stability away from Γ wasn't calculated.", "The values leave out spin–orbit coupling.", "The remaining notes are on the crystal's structure and ground state.", "The gap in r²SCAN is typically 20 to 30% too narrow, by our tests."], "caution": "Some of these results are doubtful; see the notes after them.", "values": {"static_permittivity": 13.4, "electronic_permittivity": 4.69, "ionic_permittivity": 8.74, "refractive_index": 2.17, "principal_refractive_indices": [1.937, 2.271, 2.271], "birefringence": 0.333, "reflectance_below_the_gap": 0.136, "electronic_polarisability_Å3_per_formula_unit": 8.86, "static_permittivity_tensor": [[15.7, 0, 0], [0, 15.7, 0], [0, 0, 8.84]], "electronic_permittivity_tensor": [[5.16, 0, 0], [0, 5.16, 0], [0, 0, 3.75]], "born_charges_e": [{"site": "Rb", "mean": 1.32, "tensor": [[1.07, 0, 0], [0, 1.07, 0], [0, 0, 1.81]]}, {"site": "Tl", "mean": 3.22, "tensor": [[3.94, 0, 0], [0, 3.94, 0], [0, 0, 1.77]]}, {"site": "O", "mean": -2.27, "tensor": [[-2.51, 0, 0], [0, -2.51, 0], [0, 0, -1.79]]}], "infrared_active_frequencies_cm-1": [72, 138, 246, 317], "permittivity_that_each_adds": [0.0, 0.74, 7.04, 0.96], "other_optical_frequencies_cm-1": [226, 425], "highest_polar_longitudinal_frequency_cm-1": 430}, "structure": {"cell": {"a": 3.484, "c": 19.192}, "sites": [["Rb", "3a", 0, 0, 0], ["Tl", "3b", 0, 0, 0.5], ["O", "6c", 0, 0, 0.2281]], "relaxed_in": "r²SCAN", "starting_structure": "a calculated one from the Materials Project"}, "ground_state": {"method": "r²SCAN", "program": "dft", "energy_above_hull_meV_per_atom": 0, "magnetic_order": "none"}, "notes_on_the_results": {"notes": ["The k-mesh may be coarse for the vibrations. It wasn't refined further, since a small error in their forces would change the static permittivity by under 4%.", "The least direct gap is only 1.41 eV in r²SCAN, whose gaps are usually too narrow, so the electronic permittivity and the figures that grow with it may be too large. In our tests r²SCAN's ε∞ was 7% above measurement in GaAs, but 29% in Cu₂O, whose band edge has d states.", "Of the 8.74 that the ions add to the mean permittivity, 7.03 comes from the vibration at 246 cm⁻¹ (kinetic energy 90% O), 0.96 from that at 317 cm⁻¹ (86% O and 14% Tl) and 0.74 from that at 138 cm⁻¹ (73% Rb and 22% Tl). The polar vibrations' mean frequency, weighted by what each adds and taken over inverse squares, is 231 cm⁻¹.", "The lowest optical vibration's kinetic energy is 72% Rb and 28% Tl, and the highest one's 100% O.", "The structure's symmetry forbids piezoelectricity."]}, "run_times": {"this_property": ["r²SCAN DFPT Γ-point phonons, permittivity and Born charges with their ground state (4 atoms, 432 k-points, further k-points of its own for the field's response): 15 s on 16 vCPUs (AMD EPYC)."]}}